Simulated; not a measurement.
{"formula": "CsBiGeS4", "space_group": "P2_1/c", "property": "relaxed structure and ground state", "method": {"name": "vdW-DF2", "program": "VASP 6.6.1", "in_general": "The crystal is relaxed with density functional theory in VASP, a plane-wave PAW code, using vdW-DF2, a nonlocal van der Waals functional, with spin. DFT starts from a learned potential's guess (PET-MAD or PET-OMat) where that lies near the starting structure, and from the starting structure too where the guess goes far. A few collinear magnetic orders are tried wherever a moment survives, and the relaxation keeps the starting symmetry unless such an order lowers it. All this is at 0 K, for perfectly ordered crystals, without zero-point energy, spin–orbit coupling or a Hubbard U. VASP gives the energies, forces and stresses, and our own optimiser moves the atoms and the cell, with the stress corrected for the finite cutoff.", "caveats": ["Spin–orbit coupling, which is left out, may narrow this gap. In our tests on 266 insulators with bismuth, pooled over methods from PBE and r²SCAN to hybrids and G₀W₀, it took 0.45 eV off the gap in the median, and up to 1.7."]}, "structure": {"cell": {"a": 6.906, "b": 7.187, "c": 19.695, "beta": 112.89}, "sites": [["Cs", "4e", 0.2253, 0.2455, 0.4657], ["Bi", "4e", 0.3163, 0.6833, 0.2784], ["Ge", "4e", 0.1188, 0.2251, 0.659], ["S", "4e", 0.1555, 0.1705, 0.7794], ["S", "4e", 0.2305, 0.7438, 0.41], ["S", "4e", 0.2862, 0.5213, 0.1355], ["S", "4e", 0.2974, 0.0158, 0.1481]], "relaxed_in": "vdW-DF2", "starting_structure": "a measured one from the Crystallography Open Database", "before_relaxation": {"space_group": "P2_1/c", "cell": {"a": 6.547, "b": 6.928, "c": 18.888, "beta": 110.17}, "sites": [["Cs", "4e", 0.2272, 0.2452, 0.4649], ["Bi", "4e", 0.3212, 0.6867, 0.2776], ["Ge", "4e", 0.1243, 0.2187, 0.6595], ["S", "4e", 0.1519, 0.1623, 0.779], ["S", "4e", 0.2212, 0.7455, 0.409], ["S", "4e", 0.2991, 0.5276, 0.1351], ["S", "4e", 0.3047, 0.0183, 0.148]]}}, "values": {"volume_Å3_per_atom": 32.16, "density_g_per_cm3": 4.0, "formation_energy_eV_per_atom": -0.725, "band_gap_eV": 1.86, "least_direct_gap_eV": 1.91, "magnetic_order": "none"}, "measured": ["Measured at 153 K: a = 6.547 Å, b = 6.928 Å, c = 18.888 Å and β = 110.17° (Yao et al., Inorganic Chemistry, 2002; COD 4319065). The relaxed volume is 12.0% larger. In the measured cell, the relaxed fractional coordinates put every atom within 0.10 Å of its measured place."], "notes_on_the_results": {"notes": ["Relaxed CsBiGeS₄: space group P2_1/c, 28 atoms in the primitive cell, 32.16 Å³ per atom, 4.00 g/cm³", "Neighbours: Cs has 8 S at 3.56 to 3.94 Å [2 more S at 4.68 to 4.81 Å]. Bi has 5 S at 2.77 to 3.18 Å [2 more S at 3.47 to 3.56 Å]. Ge has 4 S at 2.26 to 2.32 Å [GeS₄ tetrahedron, angles 102 to 118°]. S1 has 1 Ge at 2.32 Å, 2 Bi at 2.78 and 3.18 Å and 1 Cs at 3.56 Å. S2 has 1 Ge at 2.27 Å, 1 Bi at 2.91 Å (Ge–S–Bi 91°) and 3 Cs (1 at 3.60, 1 at 3.75 and 1 at 3.77 Å). S3 and S4 have 1 Ge at 2.26 to 2.29 Å, 1 Bi at 2.77 to 2.98 Å (Ge–S–Bi 88 to 92°) and 2 Cs at 3.68 to 3.94 Å. The shortest Bi–Ge distance is 3.66 Å.", "DFT ends in this structure both from the starting structure and from a learned potential's guess.", "Formation energy: −0.725 eV per atom, from bcc Cs (space group Im-3m), rhombohedral Bi (space group R-3m), Ge (space group Fd-3m) and orthorhombic S₈ (space group Fddd).", "Magnetism: no moments survive from a start with parallel spins.", "Band gap (vdW-DF2): 1.86 eV, indirect, from Γ to the zone-boundary point k = (0.5, 0, −1). The least direct gap is 1.91 eV, at the zone-boundary point k = (0.5, 0, −1). Spin–orbit coupling, which is left out, may narrow this gap. In our tests on 266 insulators with bismuth, pooled over methods from PBE and r²SCAN to hybrids and G₀W₀, it took 0.45 eV off the gap in the median, and up to 1.7. Here k is in the reciprocal axes of the conventional cell."]}, "run_times": {"this_calculation": ["VASP, vdW-DF2 single point, 3 runs (28 atoms): from 3.0 min (9 k-points, spin-polarised, light settings) to 4.8 min (30 k-points) on 32 vCPUs (AMD EPYC), summing to 11 min.", "The learned potential PET-OMat, finite-difference Hessian to precondition DFT's relaxation, 3 runs (28 atoms): 9 to 14 s each on 4 vCPUs, summing to 37 s.", "VASP, vdW-DF2 relaxation, 3 runs (28 atoms, 9 k-points): from 4.4 min (3 steps) to 21 min (7 steps) on 32 vCPUs, summing to 35 min.", "VASP, vdW-DF2 single point with band energies (28 atoms, 12 k-points, bands at 78 k-points): 15 min on 32 vCPUs (AMD EPYC).", "Together these used 33 vCPU-hours."]}}